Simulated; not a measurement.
{"formula": "InNb6Te3Se5", "space_group": "P-6", "property": "electric field gradients and quadrupole couplings", "method": {"name": "r²SCAN", "program": "dft", "known_error": "In our tests on 74 crystals, 83 quadrupole couplings of various elements lay typically 10% from the measured ones, and within 25% four times in five, though small ones can be far off."}, "notes": ["The gradients are for atoms at rest. Vzz is the tensor's principal value of largest size. A coupling is the size of eQVzz/h, for the isotope's tabulated quadrupole moment Q (Stone, IAEA, INDC(NDS)-0833, 2021). A site's number counts its element's sites in the structure's order.", "Spin–orbit coupling is left out, which can move the gradients at and beside In and Te. In our tests it moved some heavy elements' by next to nothing, and Bi's in Bi₂Se₃ by over half."], "caution": "Some of these results are doubtful; see the notes after them.", "values": {"sites": {"In": {"Vzz_1e21_V_per_m2": -3.71, "asymmetry": 0.0, "Vzz_axis": "along c (towards a neighbouring In)", "isotope": "115In", "quadrupole_coupling_size_MHz": 69.2, "highest_NQR_line_MHz": 11.5}, "Nb1": {"Vzz_1e21_V_per_m2": -3.45, "asymmetry": 0.9, "isotope": "93Nb", "quadrupole_coupling_size_MHz": 26.7, "highest_NQR_line_MHz": 4.15}, "Nb2": {"Vzz_1e21_V_per_m2": 2.52, "asymmetry": 0.99, "isotope": "93Nb", "quadrupole_coupling_size_MHz": 19.5, "highest_NQR_line_MHz": 2.98}, "Te": {"Vzz_1e21_V_per_m2": 4.98, "asymmetry": 0.41}, "Se1": {"Vzz_1e21_V_per_m2": 3.05, "asymmetry": 0.0}, "Se2": {"Vzz_1e21_V_per_m2": 4.01, "asymmetry": 0.0}, "Se3": {"Vzz_1e21_V_per_m2": 3.31, "asymmetry": 0.46}}}, "structure": {"cell": {"a": 10.337, "c": 3.551}, "sites": [["In", "1a", 0, 0, 0], ["Nb", "3j", 0.4856, 0.1115, 0], ["Nb", "3k", 0.1022, 0.6053, 0.5], ["Te", "3k", 0.0573, 0.3149, 0.5], ["Se", "1c", "1/3", "2/3", 0], ["Se", "1f", "2/3", "1/3", 0.5], ["Se", "3j", 0.3539, 0.296, 0]], "relaxed_in": "r²SCAN", "starting_structure": "a calculated one, made by putting other elements into a structure from the Materials Project or the Crystallography Open Database and relaxing it with the learned potential PET-OMat"}, "ground_state": {"method": "r²SCAN", "program": "dft", "energy_above_hull_meV_per_atom": 21, "magnetic_order": "none"}, "notes_on_the_results": {"notes": ["At In, a coarser mesh of k-points changes the gradient by 16%.", "By Löwdin's projections, In's p orbital along the axis of Vzz holds 0.43 electrons, and the two across it 0.37 each on average. These counts move charge from anions to cations, so they compare only between sites with like neighbours, and to about 0.03 electron. In our tests an imbalance of under 0.2 electron followed the gradient poorly.", "At Nb1, Nb2, Te, Se1, Se2 and Se3, a coarser mesh of k-points may change the gradient by up to a quarter, or by 0.04 × 10²¹ V/m² where it is small.", "Where the asymmetry is near 1, Vzz's sign and axis say little."]}, "run_times": {"this_property": ["r²SCAN single point with electric field gradients, 2 runs (15 atoms): 17 s (350 k-points) and 36 s (648 k-points) on 16 vCPUs (Intel Xeon).", "r²SCAN single point (15 atoms, 350 k-points): 32 s on 16 vCPUs (Intel Xeon).", "Together these used 23 vCPU-minutes."]}}